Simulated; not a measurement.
{"material": "amorphous Si₀.₆Al₀.₄O₁.₅₄N₀.₁₇ on 4H-SiC", "family": "amorphous insulators on GaN and silicon carbide", "design": {"channel": "4H-SiC", "host": "Si", "guest": "Al", "share": 0.4, "nitrogen": 0.1}, "what": "one cell of amorphous Si₀.₆Al₀.₄O₁.₅₄N₀.₁₇", "formula": "Al18N8O69Si27", "method": "Quenched from the melt with the learned potential PET-MAD, which also gave the vibrations, and relaxed with its cell in r²SCAN (our DFT code). The gap with vibrations is from one snapshot, so its difference from the gap at rest is noisy. A gap is at Γ. It passes over one filled level for every 20 anions, and up to as many empty ones that are spread over fewer than ten atoms. The optical permittivity is from r²SCAN in VASP.", "check_against_measurements": {"summary": "Barriers for holes were compared with 18 photoemission values from three groups, mostly of simple oxides on GaN. A change of insulator within one group's values was 0.63 eV off, against 1.03 eV for predicting no change, but among the metal oxides alone it was hardly better than predicting no change. Barriers for electrons failed the same check (1.6 eV off, no better than no change), and oxynitrides, the interface's own dipole and the other properties are unchecked.", "properties": {"barrier for holes": {"bar": "missed, with an error in a change of 0.63 eV, where 0.5 was allowed and predicting no change gives 1.03", "least_change_taken_as_resolved": "0.65 eV"}}, "failed": {"barrier for electrons": "an error in a change of 1.63 eV, against a bar of 0.50 and 1.60 for predicting no change"}}, "known_limit": "Against 12 measured cases on GaN and SiC, ten of this method's conduction edges were within about 0.8 eV, as often high as low. MgO's was about 3 eV too low, and that of an oxide of Al and Ti 1.5 eV too high. So a change in the barrier for electrons between insulators was no better than predicting none.", "caveats": ["By our own rule, a cell is partly crystallised if its cations' strongest Bragg peak is over half a perfect crystal's. Glassy ones have 0.15 to 0.4 of it, and some lie between.", "The hybrid's gaps of these glasses can miss those of real films by about 2 eV either way. Silica's is 9.9 eV against a measured 8.9 (Afanas'ev and Stesmans, 2000), and MgO's barriers on GaN are 2.3 eV for holes and 0.1 for electrons, against a measured 1.2 and 2.8 (Supardan and colleagues, 2019)."], "quench_ps": 13.8, "partly_crystallised": false, "density_g_cm3": 2.467, "optical_permittivity_zz": 2.431, "gap_ev": {"r2scan": 4.406, "hse06": 5.414, "dielectric_dependent_pbe0": 7.721, "dielectric_dependent_pbe0_with_vibrations": 7.404}, "cations": {"Al": {"anions_around": 4.167, "median_bond_angstrom": 1.814}, "Si": {"anions_around": 4.0, "median_bond_angstrom": 1.628}}, "largest_force_left_ev_angstrom": 0.022, "structure_from_learned_potential": {"lattice_angstrom": [[11.864, 0.0, 0.0], [0.0, 11.864, 0.0], [0.0, 0.0, 11.864]], "sites_fractional": [["O", 0.5098, 0.2639, 0.5022], ["O", 0.581, 0.4579, 0.5986], ["O", 0.5646, 0.6262, 0.3401], ["Si", 0.0589, 0.8776, 0.9228], ["Si", 0.086, 0.7, 0.7357], ["Si", 0.5476, 0.9944, 0.7135], ["Al", 0.803, 0.9354, 0.7264], ["O", 0.3545, 0.9075, 0.4351], ["N", 0.2178, 0.5502, 0.3282], ["O", 0.7399, 0.6942, 0.4583], ["Si", 0.2149, 0.4208, 0.27], ["Si", 0.5297, 0.139, 0.0615], ["Si", 0.4847, 0.9312, 0.4721], ["Si", 0.7278, 0.7698, 0.9185], ["O", 0.6655, 0.3931, 0.3845], ["O", 0.5013, 0.9322, 0.8277], ["Al", 0.4661, 0.5608, 0.6021], ["O", 0.1632, 0.9674, 0.9122], ["Al", 0.9262, 0.4693, 0.7238], ["O", 0.3273, 0.1293, 0.4759], ["O", 0.1475, 0.5068, 0.5429], ["Si", 0.8607, 0.2566, 0.0932], ["Al", 0.7903, 0.3069, 0.4388], ["O", 0.0002, 0.1452, 0.6316], ["Al", 0.067, 0.2433, 0.1569], ["Si", 0.2493, 0.4834, 0.4571], ["Al", 0.2825, 0.8467, 0.3144], ["O", 0.7513, 0.3232, 0.1319], ["O", 0.4329, 0.236, 0.3052], ["O", 0.7199, 0.2038, 0.3487], ["O", 0.9526, 0.958, 0.9558], ["O", 0.8886, 0.5269, 0.1094], ["Al", 0.5639, 0.5555, 0.2172], ["O", 0.3826, 0.8065, 0.219], ["O", 0.0317, 0.143, 0.8628], ["O", 0.2526, 0.1764, 0.9113], ["O", 0.4419, 0.8049, 0.9993], ["Al", 0.6593, 0.3002, 0.2423], ["O", 0.8458, 0.1553, 0.0037], ["O", 0.4247, 0.5476, 0.7394], ["N", 0.1107, 0.5492, 0.992], ["O", 0.984, 0.9765, 0.2428], ["Si", 0.1362, 0.6712, 0.0638], ["Si", 0.4249, 0.3142, 0.1941], ["Si", 0.6035, 0.3608, 0.506], ["Si", 0.1599, 0.5448, 0.8598], ["O", 0.2275, 0.9865, 0.2937], ["Si", 0.9925, 0.027, 0.5637], ["O", 0.9236, 0.8386, 0.4058], ["O", 0.1053, 0.1751, 0.2956], ["O", 0.4765, 0.6282, 0.1173], ["O", 0.2049, 0.6629, 0.8028], ["O", 0.2392, 0.3581, 0.3912], ["O", 0.9292, 0.3058, 0.4227], ["Si", 0.8945, 0.9566, 0.3409], ["O", 0.6313, 0.6752, 0.8968], ["Si", 0.6062, 0.7063, 0.4443], ["Al", 0.2742, 0.2789, 0.8128], ["Si", 0.5403, 0.2345, 0.819], ["O", 0.4712, 0.9609, 0.6028], ["O", 0.8118, 0.7158, 0.0141], ["O", 0.0407, 0.5598, 0.7778], ["N", 0.1628, 0.7721, 0.3655], ["O", 0.4756, 0.4891, 0.9453], ["O", 0.1033, 0.3891, 0.1943], ["Al", 0.5669, 0.5912, 0.9929], ["O", 0.9208, 0.2079, 0.2083], ["O", 0.5283, 0.0573, 0.4015], ["O", 0.9641, 0.3312, 0.7575], ["O", 0.8094, 0.692, 0.2368], ["O", 0.3172, 0.3927, 0.1832], ["O", 0.6097, 0.1472, 0.1792], ["Si", 0.9058, 0.078, 0.9087], ["O", 0.577, 0.1842, 0.9439], ["N", 0.1126, 0.9668, 0.5184], ["O", 0.9078, 0.9407, 0.6215], ["Si", 0.1515, 0.0993, 0.9505], ["Al", 0.0169, 0.469, 0.0865], ["O", 0.6566, 0.8751, 0.9782], ["O", 0.8292, 0.0605, 0.8034], ["Al", 0.0699, 0.8181, 0.4817], ["O", 0.7953, 0.8156, 0.8122], ["O", 0.1694, 0.2557, 0.7169], ["N", 0.421, 0.3147, 0.8068], ["O", 0.532, 0.679, 0.5541], ["O", 0.722, 0.3171, 0.5699], ["Si", 0.1126, 0.6495, 0.3187], ["Al", 0.9706, 0.1896, 0.3518], ["O", 0.5717, 0.8424, 0.4213], ["Si", 0.4407, 0.1747, 0.4252], ["Al", 0.238, 0.0169, 0.4457], ["Al", 0.6594, 0.0744, 0.3073], ["Al", 0.1139, 0.0416, 0.2185], ["N", 0.0601, 0.7085, 0.5981], ["O", 0.0412, 0.8084, 0.8059], ["O", 0.371, 0.5018, 0.5083], ["Si", 0.4086, 0.4546, 0.8337], ["Al", 0.696, 0.4086, 0.6991], ["O", 0.9259, 0.0657, 0.4338], ["O", 0.5391, 0.3963, 0.2053], ["Si", 0.5253, 0.9056, 0.9592], ["O", 0.9736, 0.3267, 0.0495], ["N", 0.1188, 0.1183, 0.0847], ["O", 0.7636, 0.9742, 0.3094], ["O", 0.0778, 0.6416, 0.1838], ["O", 0.6701, 0.9611, 0.6743], ["Al", 0.8593, 0.6986, 0.3739], ["Si", 0.0291, 0.5805, 0.5297], ["O", 0.6713, 0.5676, 0.1093], ["O", 0.2701, 0.6875, 0.0711], ["O", 0.6438, 0.3122, 0.7881], ["Si", 0.3906, 0.7371, 0.1054], ["O", 0.2568, 0.4432, 0.8462], ["O", 0.9318, 0.5057, 0.5835], ["Si", 0.0402, 0.2243, 0.7349], ["Si", 0.8021, 0.6285, 0.1189], ["O", 0.7899, 0.4936, 0.7601], ["O", 0.5252, 0.1276, 0.7347], ["O", 0.4943, 0.0094, 0.0455], ["O", 0.4293, 0.2277, 0.0911], ["O", 0.0821, 0.7885, 0.0217], ["N", 0.9937, 0.6179, 0.3957]]}, "structure_after_r2scan": {"lattice_angstrom": [[11.948, -0.018, -0.064], [-0.018, 11.749, 0.08], [-0.064, 0.08, 11.795]], "sites_fractional": [["O", 0.5089, 0.2692, 0.4947], ["O", 0.5824, 0.4613, 0.5955], ["O", 0.5653, 0.6253, 0.3444], ["Si", 0.0571, 0.8762, 0.9217], ["Si", 0.0861, 0.6989, 0.7341], ["Si", 0.551, 0.9984, 0.7109], ["Al", 0.8025, 0.9383, 0.7249], ["O", 0.355, 0.9036, 0.4366], ["N", 0.2178, 0.5494, 0.33], ["O", 0.7408, 0.6953, 0.4612], ["Si", 0.2176, 0.4197, 0.2713], ["Si", 0.5291, 0.1399, 0.0605], ["Si", 0.4845, 0.9304, 0.4727], ["Si", 0.7241, 0.7706, 0.9198], ["O", 0.6701, 0.395, 0.383], ["O", 0.5055, 0.9372, 0.827], ["Al", 0.4673, 0.563, 0.6039], ["O", 0.1608, 0.9664, 0.9119], ["Al", 0.9255, 0.4685, 0.7232], ["O", 0.3292, 0.1277, 0.479], ["O", 0.1475, 0.5017, 0.5437], ["Si", 0.8611, 0.2583, 0.0923], ["Al", 0.7896, 0.3036, 0.4416], ["O", 0.0026, 0.1443, 0.6299], ["Al", 0.0664, 0.2441, 0.1566], ["Si", 0.2499, 0.4815, 0.4594], ["Al", 0.2834, 0.847, 0.3131], ["O", 0.7508, 0.3225, 0.1294], ["O", 0.4252, 0.2298, 0.2995], ["O", 0.7182, 0.2014, 0.351], ["O", 0.9514, 0.9558, 0.9542], ["O", 0.8874, 0.5262, 0.1099], ["Al", 0.5655, 0.5558, 0.2208], ["O", 0.3824, 0.808, 0.2178], ["O", 0.0315, 0.1429, 0.8627], ["O", 0.2518, 0.1741, 0.9105], ["O", 0.4393, 0.8053, 0.9962], ["Al", 0.6605, 0.2987, 0.2405], ["O", 0.8482, 0.1551, 0.0039], ["O", 0.4278, 0.5493, 0.7422], ["N", 0.1119, 0.5471, 0.9908], ["O", 0.9847, 0.975, 0.2427], ["Si", 0.1382, 0.6686, 0.0625], ["Si", 0.4241, 0.3147, 0.1911], ["Si", 0.6049, 0.3638, 0.5035], ["Si", 0.1608, 0.543, 0.8592], ["O", 0.2292, 0.9883, 0.2946], ["Si", 0.994, 0.0247, 0.5636], ["O", 0.9242, 0.837, 0.407], ["O", 0.1042, 0.1754, 0.2974], ["O", 0.4776, 0.629, 0.1194], ["O", 0.205, 0.6631, 0.8022], ["O", 0.2443, 0.3555, 0.3934], ["O", 0.927, 0.3059, 0.4245], ["Si", 0.8947, 0.9559, 0.3395], ["O", 0.6289, 0.6742, 0.8979], ["Si", 0.6079, 0.7082, 0.4467], ["Al", 0.2735, 0.2793, 0.8123], ["Si", 0.5406, 0.2369, 0.8179], ["O", 0.4718, 0.9598, 0.6035], ["O", 0.8097, 0.7168, 0.0154], ["O", 0.0422, 0.5575, 0.7763], ["N", 0.1611, 0.7731, 0.3593], ["O", 0.4734, 0.4863, 0.9505], ["O", 0.1051, 0.3889, 0.1964], ["Al", 0.5657, 0.5893, 0.9953], ["O", 0.9207, 0.2088, 0.2093], ["O", 0.5271, 0.0579, 0.4021], ["O", 0.9593, 0.3282, 0.7567], ["O", 0.8088, 0.6902, 0.2391], ["O", 0.3174, 0.3947, 0.1822], ["O", 0.6079, 0.1483, 0.1801], ["Si", 0.9059, 0.0787, 0.908], ["O", 0.5786, 0.1811, 0.9419], ["N", 0.1131, 0.9654, 0.518], ["O", 0.9091, 0.9395, 0.6235], ["Si", 0.1504, 0.0987, 0.9517], ["Al", 0.0176, 0.4731, 0.0911], ["O", 0.6539, 0.8745, 0.9823], ["O", 0.8293, 0.064, 0.8013], ["Al", 0.0712, 0.8168, 0.4776], ["O", 0.7896, 0.8187, 0.8131], ["O", 0.1664, 0.2608, 0.7172], ["N", 0.4195, 0.3134, 0.8066], ["O", 0.5328, 0.6834, 0.5566], ["O", 0.7198, 0.3158, 0.572], ["Si", 0.1121, 0.6477, 0.317], ["Al", 0.9713, 0.1914, 0.3532], ["O", 0.573, 0.845, 0.4195], ["Si", 0.4392, 0.1751, 0.4235], ["Al", 0.2391, 0.0156, 0.4474], ["Al", 0.6584, 0.0711, 0.3084], ["Al", 0.1134, 0.0418, 0.2206], ["N", 0.0625, 0.7065, 0.5955], ["O", 0.0393, 0.8055, 0.8053], ["O", 0.3696, 0.504, 0.5129], ["Si", 0.4094, 0.4535, 0.8358], ["Al", 0.6962, 0.4122, 0.6985], ["O", 0.9263, 0.0644, 0.4333], ["O", 0.5385, 0.3954, 0.208], ["Si", 0.5243, 0.9073, 0.9597], ["O", 0.9739, 0.3293, 0.0498], ["N", 0.1173, 0.1188, 0.0853], ["O", 0.7644, 0.973, 0.3075], ["O", 0.0781, 0.6328, 0.181], ["O", 0.6718, 0.9666, 0.6686], ["Al", 0.8593, 0.697, 0.3766], ["Si", 0.0309, 0.577, 0.5286], ["O", 0.6707, 0.5665, 0.1125], ["O", 0.2708, 0.686, 0.0715], ["O", 0.6395, 0.323, 0.7933], ["Si", 0.3909, 0.7374, 0.1049], ["O", 0.258, 0.4426, 0.8464], ["O", 0.9325, 0.5036, 0.5818], ["Si", 0.0393, 0.2244, 0.7339], ["Si", 0.8009, 0.6275, 0.1207], ["O", 0.7915, 0.4979, 0.7573], ["O", 0.5311, 0.1333, 0.7284], ["O", 0.4917, 0.0094, 0.0472], ["O", 0.4309, 0.232, 0.0851], ["O", 0.0818, 0.787, 0.023], ["N", 0.9945, 0.616, 0.3937]]}, "run_times": ["r²SCAN and HSE06 on the channel's crystal in our DFT code (8 atoms): 8 s on 16 vCPUs (Intel Xeon).", "melt, quench and vibrations of the glass with PET-MAD, 6 runs (122 atoms): 3,260 to 3,949 s each on 4 vCPUs (AMD EPYC).", "r²SCAN relaxation of the glass in our DFT code, 6 runs (122 atoms): 110 to 464 s each on 16 vCPUs (AMD EPYC, Intel Xeon).", "levels of the glass in our DFT code, once with HSE06 and twice with dielectric-dependent PBE0, 6 runs (122 atoms): 209 to 330 s each on 16 vCPUs (AMD EPYC, Intel Xeon).", "melt and quench of the insulator on the channel with PET-MAD, 10 runs (288 atoms): 616 to 1,134 s each on 16 vCPUs (Intel Xeon).", "r²SCAN relaxation of the stack in our DFT code, 10 runs (384 atoms): 142 to 555 s each on 16 vCPUs (AMD EPYC, Intel Xeon)."]}